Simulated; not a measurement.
{"formula": "Ba5HfN4F2", "space_group": "Amm2", "property": "relaxed structure and formation energy", "method": {"name": "r²SCAN", "program": "dft", "known_error": "On compounds other than oxides and halides in our tests, it missed measured formation enthalpies by 0.06 eV per atom and volumes by 1.6% on average. Its competing phases and elements may have used any of our builds. Put on one zero, their energies agreed within 0.13 meV per atom in nine of ten, but about one magnetic run in fifty ended in another state."}, "notes": ["A learned potential took the relaxation's first steps, and DFT finished it. No distortion of lower symmetry was looked for, except any that an order of spins or orbitals brings, so the crystal may be unstable against one.", "The values with spin–orbit coupling rest on a further run, with no atom moved. All the others leave it out.", "The hull is built from a list of measured and predicted phases of these elements, in the same method. Most of those were relaxed by a learned potential and then loosely by DFT, which in a few left the potential's cell as it was.", "In our tests the cohesive energies of 22 transition metals missed by 0.4 eV per atom on average, and a compound carries its elements' errors in proportion.", "A label such as Ba1 counts that element's sites, in the structure's order.", "The formation energy is relative to bcc Ba, hcp Hf, N₂ molecules and F₂ molecules.", "Our list of phases has no other structure of this formula, so none was compared.", "The gap in r²SCAN is typically 20 to 30% too narrow, by our tests."], "values": {"formation_energy_eV_per_atom": -1.801, "energy_above_hull_meV_per_atom": 36, "cohesive_energy_eV_per_atom": 4.92, "band_gap_eV": 1.21, "gap_is_direct": false, "least_direct_gap_eV": 1.23, "density_g_per_cm3": 6.04, "volume_Å3_per_atom": 21.99, "magnetic_order": "none", "formation_energy_with_spin_orbit_eV_per_atom": -1.801, "band_gap_with_spin_orbit_eV": 1.2, "least_direct_gap_with_spin_orbit_eV": 1.22, "dimensions_of_bonding": 3, "is_polar": true, "nearest_neighbours_Å": {"Hf–N": 2.08, "Ba–N": 2.56, "Ba–F": 2.71}, "neighbours": {"Ba1": "2 N at 2.56 Å and 4 F (2 at 2.71 and 2 at 3.47 Å)", "Ba2": "3 N (1 at 2.64, 1 at 2.65 and 1 at 2.75 Å) and 2 F at 2.81 and 2.85 Å [1 more N at 3.64 Å]", "Hf": "4 N at 2.08 Å [HfN₄ tetrahedron]", "N1": "1 Hf at 2.08 Å and 3 Ba (1 at 2.56 and 2 at 2.65 Å)", "N2": "1 Hf at 2.08 Å and 4 Ba (2 at 2.64 and 2 at 2.75 Å)", "F": "6 Ba (5 at 2.71 to 2.85 and 1 at 3.47 Å)"}, "shortest_distances_of_other_pairs_Å": {"Ba–Ba": 3.44, "Ba–Hf": 3.79}, "lowest_mixture_of_other_formulas": [{"formula": "Ba5Hf2N6", "space_group": "P-1", "share_of_atoms": 0.542, "formation_energy_eV_per_atom": -1.216, "structure_is_by_analogy": true}, {"formula": "Ba2NF", "space_group": "R-3m", "share_of_atoms": 0.333, "formation_energy_eV_per_atom": -1.965, "structure_is_from": "the Materials Project"}, {"formula": "BaF2", "space_group": "Fm-3m", "share_of_atoms": 0.125, "formation_energy_eV_per_atom": -4.183, "structure_is_from": "the Materials Project"}], "energy_above_that_mixture_meV_per_atom": 36}, "structure": {"cell": {"a": 7.793, "b": 10.548, "c": 6.421}, "sites": [["Ba", "2a", 0, 0, 0], ["Ba", "8f", 0.2791, 0.1803, 0.4905], ["Hf", "2b", 0.5, 0, 0.0134], ["N", "4c", 0.2825, 0, 0.2024], ["N", "4e", 0.5, 0.1596, 0.8236], ["F", "4d", 0, 0.2124, 0.7636]], "relaxed_in": "r²SCAN", "before_relaxation": {"source": "a calculated one from the Alexandria database", "space_group": "Amm2", "cell": {"a": 7.903, "b": 10.702, "c": 6.481}, "sites": [["Ba", "2a", 0, 0, 0], ["Ba", "8f", 0.2797, 0.1801, 0.4889], ["Hf", "2b", 0.5, 0, 0.0117], ["N", "4c", 0.2847, 0, 0.2011], ["N", "4e", 0.5, 0.1585, 0.8216], ["F", "4d", 0, 0.2088, 0.7635]]}}, "notes_on_the_results": {"notes": ["Through its 2 N and 4 F, Ba1 shares edges with 8 Ba, and corners with 8 Ba (Ba–F–Ba 104 to 175°) and 2 Hf. Through its 3 N and 2 F, Ba2 shares edges with 6 Ba, and corners with 6 Ba (Ba–N/F–Ba 92 to 163°) and 3 Hf. Through its 4 N, Hf shares corners with 14 Ba.", "No moments survive from a start with parallel spins.", "The band gap is indirect, from the zone-boundary point k = (0.5, 0, 0) to Γ. The least direct gap lies at Γ. Here k is in the reciprocal axes of the conventional cell."]}, "run_times": {"relaxation_and_ground_state": ["The learned potential PET-MAD, first guess at the structure, which DFT may not use (12 atoms): 14 s on 4 vCPUs (Intel Xeon).", "r²SCAN single point, 3 runs (12 atoms): from 9 s (36 k-points) to 24 s (144 k-points) on 4 vCPUs (AMD EPYC), summing to 54 s.", "r²SCAN relaxation (12 atoms, 45 k-points, 6 steps): 24 s on 4 vCPUs (AMD EPYC).", "r²SCAN single point with band energies, 2 runs (12 atoms, 45 k-points): 16 s (bands at 8 k-points) and 28 s (bands at 53 k-points) on 4 vCPUs (AMD EPYC).", "r²SCAN+SOC single point with band energies (12 atoms, 36 k-points, bands at 10 k-points): 16 s on 16 vCPUs (AMD EPYC).", "Together these used 13 vCPU-minutes."]}}